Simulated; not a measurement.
{"formula": "Sc3SeI4Cl3", "space_group": "P3m1", "property": "refractive index and optical absorption", "method": {"name": "r²SCAN+rVV10 by independent particles, moved to HSE06's gap, without excitons, local fields, phonons or spin–orbit coupling", "program": "dft", "known_error": "In our tests on 54 crystals with direct gaps over 1.2 eV, it missed the refractive index measured below the gap by 3% on average, while Abbe numbers were about a quarter too high, and absorption near the edge was often only half the measured."}, "notes": ["Local fields would lower the index and the absorption most for light polarised perpendicular to its layers. In our tests on four layered semiconductors, that index less the one within the layers was 0.2 to 0.6 too high, so a large birefringence may be half the real one, and a small one many times too small or of the wrong sign. If p, d or f levels of I form a band edge, spin–orbit coupling mixes them, which can brighten a weak or forbidden transition, though not one that parity forbids, and can shrink the spread between polarisations.", "The onsets share the error of HSE06's gap. In our tests on 150 semiconductors to which it gave 1 to 4 eV, HSE06 missed the measured gap by 0.3 eV on average, and was up to about 1 eV too narrow in ionic ones.", "The remaining notes are on the crystal's structure and ground state.", "The gap of a halide in r²SCAN+rVV10 is typically 25 to 35% too narrow, by our tests.", "With spin–orbit coupling a gap in r²SCAN+rVV10 is usually too narrow, so it needn't be nearer the real one than the gap without."], "caution": "Some of these results are doubtful; see the notes after them.", "values": {"refractive_index_at_long_wavelengths": 2.16, "electronic_permittivity": 4.68, "refractive_index_at_589_nm": 2.3, "refractive_index_at_589_nm_by_polarisation": {"across c": 2.36, "along c": 2.19}, "birefringence_at_long_wavelengths": 0.122, "birefringence_at_589_nm": 0.17, "abbe_number": null, "onset_of_direct_absorption_at_1_per_μm_eV": 2.86, "onset_above_band_gap_eV": 0.14, "onset_of_direct_absorption_at_10_per_μm_eV": 3.52, "direct_absorption_at_589_nm_per_μm": 0, "efficiency_of_an_ideal_solar_cell_0.5_μm_thick_by_direct_absorption_percent": 6.0}, "structure": {"cell": {"a": 7.921, "c": 6.487}, "sites": [["Sc", "3d", 0.1527, 0.8473, 0], ["Se", "1a", 0, 0, 0.2404], ["I", "1b", "1/3", "2/3", 0.7366], ["I", "3d", 0.5026, 0.4974, 0.2444], ["Cl", "3d", 0.8504, 0.1496, 0.7821]], "relaxed_in": "r²SCAN+rVV10", "starting_structure": "a calculated one from the Open Quantum Materials Database"}, "ground_state": {"method": "r²SCAN+rVV10", "program": "dft", "energy_above_hull_meV_per_atom": 43, "magnetic_order": "none"}, "notes_on_the_results": {"notes": ["Every transition is moved up by 0.73 eV, which makes the least direct gap 2.71 eV, as in HSE06. That is also its band gap.", "The transition across r²SCAN+rVV10's least direct gap, at Γ, is weak: its Kane energy 2|p|²/m is 0.08 eV, as a mean over polarisations (0.12 across c and 0.00 along c). Several states lie at each end, and the Kane energy is summed over those at one end. The first transition at that point whose mean Kane energy is 1 eV or more lies 0.82 eV higher.", "Some polarisation reaches 1 per μm at 2.78 eV, and at 3.28 eV all of them do, a spread of 0.50 eV. By axis, it is first reached at 2.78 eV across c and 3.28 eV along c. In between, the strongest absorption falls back to 1.2 per μm, at 3.24 eV.", "Up to 10 eV, the mean ε₂, smoothed by 0.1 eV, has peaks of 7.1 at 3.8 eV, 6.5 at 5.6 eV and 4.6 at 9.1 eV.", "The mean index rises by 0.1316 from 656 to 486 nm, for an Abbe number of 9.9, which doesn't count, since the crystal absorbs at or near those wavelengths.", "Sunlight (AM1.5G) offers 3.9 mA/cm² above the band gap of 2.71 eV, of which a film 500 nm thick on a mirror, with no reflection at its front, absorbs 2.7. With only the radiative loss of a perfect absorber with that gap, a film's efficiency would be 6.0%.", "Spin–orbit coupling, which is left out, narrows the least direct gap by 0.28 eV, and may move the onsets by as much."]}, "run_times": {"this_property": ["HSE06 single point with band energies (11 atoms, 36 k-points, bands at 2 k-points): 45 s on 16 vCPUs (Intel Xeon).", "r²SCAN+rVV10 single point with independent-particle optics (11 atoms, 60 k-points, 146 bands, k·p interpolation between the k-points): 1.8 min on 4 vCPUs (Intel Xeon).", "r²SCAN+rVV10 single point with independent-particle optics (11 atoms, 60 k-points, 1 k-point for the optics, 37 empty bands): 79 s on 4 vCPUs (Intel Xeon).", "Together these used 24 vCPU-minutes."]}}